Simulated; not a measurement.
{"formula": "Sb5O7I", "space_group": "P2_1/c", "property": "formation and cohesive energy", "units": {"formation energy": "eV per atom", "cohesive energy": "eV per atom"}, "notes": ["The measured volume is a single paper's, mostly at room temperature, and other papers' can differ from it by 1 or 2%.", "These energies are for 0 K, without zero-point motion, and without spin–orbit coupling unless their method names it.", "The starting structure is a measured one from the Crystallography Open Database, with 52 atoms in the primitive cell.", "A method without structure_from relaxed the crystal itself. Its time sums all of its runs on this crystal, with any search of magnetic orders. A method with structure_from starts from that ground state, whose runs its time leaves out, and so does one with relaxed_again_from, which then relaxes the crystal by its own method. Runs on elements and free atoms, which many crystals share, are mostly left out too. Machines differ, so like runs' times can differ severalfold. K-points are counted before symmetry."], "caution": "Some of these results are doubtful; see the notes after them.", "calculated": {"the local density approximation": [{"method": "LDA", "program": "our DFT code", "notes": ["Its PAW files were made for PBE, and in tests two programs' LDA formation energies typically differed by 0.01 eV per atom, and by 0.02 in oxides."], "values": {"formation energy": -1.417}, "volume_above_measured_percent": -8.6, "vCPU_hours": 1.0, "longest_run": "Our DFT code, LDA relaxation (52 atoms, 54 k-points, 2 steps): 86 s on 16 vCPUs (AMD EPYC)"}], "GGAs": [{"method": "BLYP", "program": "our DFT code", "caution": "Some of these results are doubtful; see the notes after them.", "values": {"formation energy": -1.214}, "volume_above_measured_percent": 30.8, "vCPU_hours": 1.3, "longest_run": "Our DFT code, BLYP relaxation (52 atoms, 12 k-points, 14 steps): 76 s on 16 vCPUs (AMD EPYC)", "notes_on_the_results": {"notes": ["Its layers, chains or molecules are all but unbound in this functional, so its volume probably depends on where the relaxation stopped."]}}, {"method": "PBE", "program": "VASP 6.6.1", "values": {"formation energy": -1.181}, "volume_above_measured_percent": 11.1}, {"method": "PBE", "program": "our DFT code", "values": {"formation energy": -1.188}, "volume_above_measured_percent": 10.9, "vCPU_hours": 1.2, "longest_run": "Our DFT code, PBE relaxation (52 atoms, 12 k-points, 13 steps): 75 s on 16 vCPUs (AMD EPYC)"}, {"method": "PBEsol", "program": "our DFT code", "caution": "Some of these results are doubtful; see the notes after them.", "values": {"formation energy": -1.23}, "volume_above_measured_percent": -2.9, "vCPU_hours": 0.83, "longest_run": "Our DFT code, PBEsol relaxation (52 atoms, 12 k-points, 11 steps): 44 s on 16 vCPUs (AMD EPYC)"}, {"method": "PBEsol", "program": "VASP 6.6.1", "caution": "Some of these results are doubtful; see the notes after them.", "values": {"formation energy": -1.226}, "volume_above_measured_percent": -2.8}, {"method": "revPBE", "program": "our DFT code", "caution": "Some of these results are doubtful; see the notes after them.", "values": {"formation energy": -1.095}, "volume_above_measured_percent": 32.2, "vCPU_hours": 1.9, "longest_run": "Our DFT code, revPBE single point with band energies (52 atoms, 12 k-points, bands at 70 k-points): 2.2 min on 16 vCPUs (AMD EPYC)", "notes_on_the_results": {"notes": ["Its layers, chains or molecules are all but unbound in this functional, so its volume probably depends on where the relaxation stopped."]}}, {"method": "RPBE", "program": "our DFT code", "caution": "Some of these results are doubtful; see the notes after them.", "values": {"formation energy": -1.103}, "volume_above_measured_percent": 36.3, "vCPU_hours": 1.3, "longest_run": "Our DFT code, RPBE relaxation (52 atoms, 12 k-points, 16 steps): 84 s on 16 vCPUs (AMD EPYC)", "notes_on_the_results": {"notes": ["Its layers, chains or molecules are all but unbound in this functional, so its volume probably depends on where the relaxation stopped."]}}], "GGAs with dispersion forces": [{"method": "BEEF-vdW", "program": "VASP 6.6.1", "values": {"formation energy": -1.228}, "volume_above_measured_percent": 14.7}, {"method": "optB86b-vdW", "program": "VASP 6.6.1", "values": {"formation energy": -1.296}, "volume_above_measured_percent": -1.1}, {"method": "optB88-vdW", "program": "VASP 6.6.1", "values": {"formation energy": -1.341}, "volume_above_measured_percent": 1.4}, {"method": "PBE+D3", "program": "our DFT code", "values": {"formation energy": -1.222}, "volume_above_measured_percent": -1.9, "vCPU_hours": 0.97, "longest_run": "Our DFT code, PBE+D3 relaxation (52 atoms, 12 k-points, 11 steps): 50 s on 16 vCPUs (AMD EPYC)"}, {"method": "rev-vdW-DF2", "program": "VASP 6.6.1", "values": {"formation energy": -1.287}, "volume_above_measured_percent": 0.0}, {"method": "revPBE+D3", "program": "our DFT code", "values": {"formation energy": -1.154}, "volume_above_measured_percent": -4.1, "vCPU_hours": 0.77, "longest_run": "Our DFT code, revPBE+D3 single point with band energies (52 atoms, 12 k-points, bands at 53 k-points): 42 s on 16 vCPUs (AMD EPYC)"}, {"method": "rVV10", "program": "VASP 6.6.1", "values": {"formation energy": -1.318}, "volume_above_measured_percent": 2.2}, {"method": "vdW-DF-cx", "program": "VASP 6.6.1", "values": {"formation energy": -1.25}, "volume_above_measured_percent": -3.8}, {"method": "vdW-DF2", "program": "VASP 6.6.1", "values": {"formation energy": -1.366}, "volume_above_measured_percent": 14.6}, {"method": "vdW-DF3-opt2", "program": "VASP 6.6.1", "values": {"formation energy": -1.313}, "volume_above_measured_percent": -1.5}], "meta-GGAs": [{"method": "LAK", "program": "VASP 6.6.1", "values": {"formation energy": -1.34}, "volume_above_measured_percent": 9.9}, {"method": "MS2", "program": "VASP 6.6.1", "values": {"formation energy": -1.208}, "volume_above_measured_percent": 0.9}, {"method": "r²SCAN", "program": "our DFT code", "values": {"formation energy": -1.31, "cohesive energy": 3.91}, "volume_above_measured_percent": 4.2, "vCPU_hours": 1.1, "longest_run": "Our DFT code, r²SCAN single point with band energies (52 atoms, 8 k-points, bands at 31 k-points): 70 s on 16 vCPUs (AMD EPYC)"}, {"method": "r²SCAN", "program": "VASP 6.6.1", "values": {"formation energy": -1.304, "cohesive energy": 3.88}, "volume_above_measured_percent": 4.1}, {"method": "r²SCAN+D3", "program": "our DFT code", "values": {"formation energy": -1.327}, "volume_above_measured_percent": -0.3, "vCPU_hours": 0.77, "longest_run": "Our DFT code, r²SCAN+D3 single point with band energies (52 atoms, 12 k-points, bands at 52 k-points): 48 s on 16 vCPUs (AMD EPYC)"}, {"method": "r²SCAN+D4", "program": "our DFT code", "values": {"formation energy": -1.335}, "volume_above_measured_percent": 0.5, "vCPU_hours": 1.1, "longest_run": "Our DFT code, r²SCAN+D4 relaxation (52 atoms, 54 k-points, 2 steps): 1.7 min on 16 vCPUs (AMD EPYC)"}, {"method": "r²SCAN+rVV10", "program": "our DFT code", "values": {"formation energy": -1.347, "cohesive energy": 4.07}, "volume_above_measured_percent": -1.1, "vCPU_hours": 1.1, "longest_run": "Our DFT code, r²SCAN+rVV10 single point with band energies (52 atoms, 12 k-points, bands at 52 k-points): 62 s on 16 vCPUs (AMD EPYC)"}, {"method": "SCAN", "program": "VASP 6.6.1", "values": {"formation energy": -1.224}, "volume_above_measured_percent": 2.5}, {"method": "r²SCAN+rVV10, corrected for spin–orbit coupling", "program": "our DFT code", "structure_from": "r²SCAN+rVV10", "spin_orbit_shift_from": {"formation energy": "r²SCAN+rVV10+SOC in our DFT code"}, "values": {"formation energy": -1.332}, "vCPU_hours": 0.34, "longest_run": "Our DFT code, r²SCAN+rVV10+SOC single point with band energies (52 atoms, 12 k-points, bands at 11 k-points): 76 s on 16 vCPUs (AMD EPYC)"}, {"method": "r²SCAN, corrected for spin–orbit coupling", "program": "our DFT code", "structure_from": "r²SCAN", "spin_orbit_shift_from": {"formation energy": "r²SCAN+SOC in our DFT code"}, "values": {"formation energy": -1.295}, "vCPU_hours": 0.34, "longest_run": "Our DFT code, r²SCAN+SOC single point with band energies (52 atoms, 12 k-points, bands at 9 k-points): 77 s on 16 vCPUs (Intel Xeon)"}], "hybrid functionals": [{"method": "HSE06", "program": "our DFT code", "values": {"formation energy": -1.19}, "volume_above_measured_percent": 8.1, "vCPU_hours": 3.2, "longest_run": "Our DFT code, HSE06 relaxation (52 atoms, 4 k-points, 8 steps): 1.8 min on 32 vCPUs (AMD EPYC)"}, {"method": "HSE06", "program": "VASP 6.6.1", "values": {"formation energy": -1.185}, "volume_above_measured_percent": 8.7}, {"method": "HSE06+D3", "program": "our DFT code", "values": {"formation energy": -1.205}, "volume_above_measured_percent": -4.9, "vCPU_hours": 3.0, "longest_run": "Our DFT code, HSE06+D3 relaxation (52 atoms, 6 k-points, 8 steps): 2.1 min on 32 vCPUs (AMD EPYC)"}, {"method": "HSEsol", "program": "our DFT code", "values": {"formation energy": -1.232}, "volume_above_measured_percent": -1.6, "vCPU_hours": 22, "longest_run": "Our DFT code, HSEsol relaxation (52 atoms, 4 k-points, 10 steps): 30 min on 32 vCPUs (Intel Xeon)"}, {"method": "PBE0", "program": "our DFT code", "values": {"formation energy": -1.207}, "volume_above_measured_percent": 7.3, "vCPU_hours": 4.0, "longest_run": "Our DFT code, PBE0 relaxation (52 atoms, 4 k-points, 8 steps): 3.0 min on 32 vCPUs (Intel Xeon)"}, {"method": "r²SCAN0", "program": "our DFT code", "values": {"formation energy": -1.289}, "volume_above_measured_percent": 3.8, "vCPU_hours": 3.3, "longest_run": "Our DFT code, r²SCAN0 relaxation (52 atoms, 4 k-points, 9 steps): 2.0 min on 32 vCPUs (AMD EPYC)"}, {"method": "r²SCANh", "program": "our DFT code", "values": {"formation energy": -1.299}, "volume_above_measured_percent": 4.1, "vCPU_hours": 2.7, "longest_run": "Our DFT code, r²SCANh relaxation (52 atoms, 4 k-points, 7 steps): 1.9 min on 32 vCPUs (Intel Xeon)"}, {"method": "HSE06, corrected for spin–orbit coupling", "program": "our DFT code", "structure_from": "HSE06", "spin_orbit_shift_from": {"formation energy": "r²SCAN+SOC in our DFT code"}, "values": {"formation energy": -1.175}, "vCPU_hours": 3.4, "longest_run": "Our DFT code, HSE06+SOC single point with band energies (52 atoms, 4 k-points, bands at 2 k-points): 11 min on 16 vCPUs (AMD EPYC)"}]}, "without_a_value": [{"methods": ["B3LYP in our DFT code"], "why": "It ran, and gave no value of this that we count. Its report says: Elemental Sb couldn't be calculated in B3LYP, so there is no formation energy."}, {"methods": ["AM05 in VASP"], "why": "It ran, and gave no value of this that we count. Its report says: Elemental O couldn't be calculated in AM05, so there is no formation energy."}, {"methods": ["r²SCAN in ABINIT"]}, {"methods": ["r²SCAN-L in VASP"], "why": "Our set-up doesn't run it."}, {"methods": ["OFR2 in VASP"], "why": "Our set-up doesn't run it."}], "notes_on_the_results": {"notes_on_several_methods": [{"methods": ["BLYP", "PBEsol", "revPBE", "RPBE"], "note": "Its relaxation moved far from the starting structure, so its bonding may differ from the real crystal's."}]}}